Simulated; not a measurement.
{"formula": "CuSn", "space_group": "P6_3/mmc", "property": "lattice thermal conductivity", "of": {"temperature_K": 300}, "method": {"name": "the phonons' Boltzmann equation with three-phonon, four-phonon and isotope scattering but none by electrons, and wave-like tunnelling between branches, on forces from r²SCAN", "program": "The DFT code, phono3py 4.13 and FourPhonon 1.3, with our own scripts for the force constants", "known_error": "In our test on six metals, against the lattice's part in published calculations that have the electrons' scattering, three came within 15% and three were about 2 to 4 times too high, and four carbides and nitrides that we checked for their high values were 4 to 9 times too high."}, "notes": ["The conductivity is a mean over directions, for the perfect lattice as it is at 0 K, whether or not that survives to this temperature.", "The force constants were fitted to the forces in 84 randomly displaced supercells, without the long-range forces of Born charges, which need a gap.", "In r²SCAN the crystal has no gap, or one of under 0.1 eV. Heat that electrons carry, which is most of a good metal's, is left out, and so is their scattering of phonons. In our test, InAs, InSb and black phosphorus, whose calculated gaps are under 0.1 eV, came within 13% of their measured conductivities. Cu, TiC and θ-TaN came within 15% of the lattice's part in published calculations that have that scattering, but W was 4 times as high. Al was about 2 to 3.5 times as high as published even without it.", "The strongest bonds set the cubic forces' share, which says little of a loosely held atom.", "The carriers' medians are weighted by the heat that each mode carries, and that of the free path needn't be the product of the other two. These medians follow whichever modes still carry the heat, so more scattering can raise them.", "Branches are counted from the lowest at each wavevector.", "The phonons' mesh has 3,757 wavevectors, and a listed mode's share of the heat is that of all its equivalent wavevectors together. The modes nearest Γ also stand for the longer waves that the mesh misses, so their shares, and those of the lowest frequencies, depend on the mesh.", "Tunnelling between branches is in the conductivity, and is left out of the shares of the heat and of the medians. Tunnelling isn't calculated again for any figure in grains, with one isotope or without four-phonon scattering.", "The grains' walls are taken to scatter every phonon.", "The heat capacity and the diffusivity too are the vibrations' alone.", "The supercells' electrons are smeared by 0.2 eV, which weakens any anomaly that comes from the Fermi surface.", "Wavevectors q are in the reciprocal axes of the conventional cell.", "The values leave out spin–orbit coupling.", "The remaining notes are on the crystal's structure and ground state.", "r²SCAN puts grey tin, the reference for Sn, about 0.1 eV per atom too far below white tin, the metal (against the real difference in Mehl et al., arXiv:2010.07168). So a metal's formation energy can be about 0.1 eV too high for each Sn atom, as our fit to measured intermetallics also finds, with a wide scatter. That changes its energy above the hull only where elemental Sn is a competing phase."], "values": {"conductivity_W_per_m_K": 4.5, "conductivity_by_axis_W_per_m_K": {"a": 4.2, "b": 4.2, "c": 5.0}, "isotopically_pure_conductivity_W_per_m_K": 4.5, "conductivity_in_100_nm_grains_W_per_m_K": 3.1, "lattice_thermal_diffusivity_mm2_per_s": 2.1, "isochoric_heat_capacity_MJ_per_m3_K": 2.15, "heat_carriers": {"median_free_path_nm": 21, "median_speed_km_per_s": 1.9, "median_lifetime_ps": 9.3, "percent_of_heat_capacity_that_carries_half_the_heat": 1.9}, "frequency_below_which_heat_is_carried_cm-1": {"50%": 50, "90%": 142}, "percent_of_heat_by_frequency_cm-1": {"0 to 20": 12, "20 to 40": 27, "40 to 60": 23, "60 to 80": 16, "80 to 100": 9, "100 to 120": 2, "120 to 140": 2, "140 to 160": 4, "160 to 180": 2, "over 180": 4}, "percent_of_heat_by_branch": {"1": 32, "2": 17, "3": 31, "4": 4, "5": 2, "6": 1, "7 to 12": 12}, "modes_that_carry_the_most_heat": [{"branch": 3, "at": "q = (1/17, 0, 0)", "equivalent_wavevectors": 6, "frequency_cm-1": 22, "speed_km_per_s": 4.0, "lifetime_ps": 130, "percent_of_heat": 8.0}, {"branch": 2, "at": "q = (1/17, 0, 1/13)", "equivalent_wavevectors": 12, "frequency_cm-1": 16, "speed_km_per_s": 2.2, "lifetime_ps": 160, "percent_of_heat": 4.7}, {"branch": 3, "at": "q = (0, 0, 1/13)", "equivalent_wavevectors": 2, "frequency_cm-1": 20, "speed_km_per_s": 4.0, "lifetime_ps": 160, "percent_of_heat": 3.2}, {"branch": 1, "at": "q = (1/17, 0, 0)", "equivalent_wavevectors": 6, "frequency_cm-1": 10, "speed_km_per_s": 1.8, "lifetime_ps": 280, "percent_of_heat": 3.1}, {"branch": 3, "at": "q = (1/17, 0, 1/13)", "equivalent_wavevectors": 12, "frequency_cm-1": 32, "speed_km_per_s": 4.2, "lifetime_ps": 19, "percent_of_heat": 2.1}, {"branch": 3, "at": "q = (1/17, 1/17, 0)", "equivalent_wavevectors": 6, "frequency_cm-1": 38, "speed_km_per_s": 3.7, "lifetime_ps": 39, "percent_of_heat": 1.5}, {"branch": 3, "at": "q = (2/17, 1/17, 1/13)", "equivalent_wavevectors": 24, "frequency_cm-1": 60, "speed_km_per_s": 3.4, "lifetime_ps": 9.9, "percent_of_heat": 1.0}, {"branch": 3, "at": "q = (2/17, 0, 0)", "equivalent_wavevectors": 6, "frequency_cm-1": 44, "speed_km_per_s": 3.8, "lifetime_ps": 28, "percent_of_heat": 1.0}], "heat_capacity_weighted_anharmonic_linewidth_percent_of_frequency": 2.5, "cubic_forces_at_classical_thermal_displacements_percent_of_harmonic": 24, "four_phonon_percent_of_heat_carrying_phonons_scattering": 12, "tunnelling_percent_of_conductivity": 2}, "structure": {"cell": {"a": 4.135, "c": 5.021}, "sites": [["Cu", "2a", 0, 0, 0], ["Sn", "2c", "1/3", "2/3", 0.25]], "relaxed_in": "r²SCAN", "starting_structure": "a calculated one from the Materials Project"}, "ground_state": {"method": "r²SCAN", "program": "dft", "energy_above_hull_meV_per_atom": 11, "magnetic_order": "none"}, "notes_on_the_results": {"notes": ["The conductivity would be 15% higher without four-phonon scattering, and 2% lower in the relaxation-time approximation.", "Our own correction for the longest sound waves, which phono3py's mesh samples poorly, gives 10% of the conductivity.", "A separate calculation of its harmonic spectrum, by frozen waves, found no imaginary mode at its own wavevectors."]}, "run_times": {"this_property": ["Drawing of randomly displaced supercells: 1 s on 4 vCPUs (Intel Xeon).", "r²SCAN single point, 78 runs: from 12 s (20 atoms, 48 k-points) to 1.9 min (32 atoms, 80 k-points) on 16 vCPUs, summing to 41 min.", "r²SCAN single point, 10 runs (16 atoms): from 60 s to 81 s (both of those: 4×4×4 k-mesh) on 4 vCPUs (Intel Xeon), summing to 11 min.", "phono3py and FourPhonon, phonon Boltzmann transport with three-phonon scattering and randomly sampled four-phonon processes, after a fit of force constants to given forces (4 atoms, 3,757 three-phonon q-points): 2.9 min on 16 vCPUs (Intel Xeon).", "Together these used 12 vCPU-hours."]}}